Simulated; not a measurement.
{"formula": "ScAsO4", "space_group": "I4_1/amd", "property": "point defect", "of": {"defect": "interstitial As"}, "method": {"name": "r²SCAN supercell at one k-point, searched from several starting structures in PBEsol, corrected for its size, and set against HSE06's band edges", "program": "VASP 6.6.1, with our DFT code for the band edges and the permittivity, and pydefect 0.10.1 for the correction", "known_error": "This sort of defect wasn't checked systematically, but donors' levels deeper than 0.1 eV were 0.4 eV from measured ones on average, and anion vacancies' 0.6 eV; formation energies were 0.5 eV off for Schottky and Frenkel pairs, nearly all in halides, and a like calculation of neutral oxygen vacancies was 0.8 eV off."}, "notes": ["Charges from +5 to −3 were calculated, in a supercell of 72 atoms whose images lie 9.5 Å apart. There, at one mean-value k-point, away from Γ, VASP relaxed 30 defect structures with PBEsol, and then, with r²SCAN, the best at each charge that the defect held. A relaxation stops, often at its first step in the second functional, once it is predicted to gain under 4 meV more in the first or 8 meV in the second, and that gain is counted. One that runs out of steps may have up to 50 meV left. The size correction (after Kumagai and Oba) uses a static permittivity of 11.9 to 14.4 by axis.", "Each charge's spin was chosen at a k-point that splits degenerate levels, and in PBEsol unless another came close there, so a higher one may be the true one. Only its likeliest places were calculated, so a lower one may have been missed. Only the nearest neighbours are listed, so longer bonds may be left out.", "The remaining notes are on the crystal's structure and ground state.", "The gap in r²SCAN is typically 20 to 30% too narrow, by our tests."], "caution": "Some of these results are doubtful; see the notes after them.", "structure": {"origin_choice": 2, "cell": {"a": 6.725, "c": 6.119}, "sites": [["Sc", "4a", 0, 0.75, 0.125], ["As", "4b", 0, 0.25, 0.375], ["O", "16h", 0, 0.0631, 0.1918]], "relaxed_in": "r²SCAN", "starting_structure": "a calculated one from the Materials Project"}, "values": {"stable_charges": null, "transition_levels": null, "formation_energy_with_fermi_level_at_valence_band_top_eV": null, "formation_energy_with_fermi_level_in_mid_gap_eV": null}, "ground_state": {"method": "r²SCAN", "program": "our DFT code", "energy_above_hull_meV_per_atom": 0, "magnetic_order": "none"}, "notes_on_the_results": {"notes": ["The band edges are HSE06's, by our DFT code, 6.0 eV apart. Aligned by the mean electrostatic potential, HSE06's valence-band top lies 0.81 eV below r²SCAN's, and its conduction-band bottom 0.51 eV above r²SCAN's, whose gap is 4.69 eV with the supercell's settings. Unless it is said below, a deep level stays put while those edges move, so its depth changes by that edge's shift.", "The defect's levels aren't settled, since at a charge of +5 the whole cell rearranged. Started from the same rearrangement, the perfect supercell gains nothing that matters in PBEsol, so the rearrangement is the defect's own, and reaches too far for this cell.", "The study goes on without counting those runs of the defect, so none of the numbers below is settled. As the Fermi level rises through the gap, the defect's charge goes from +5 to +3, then +2, then +1, then 0, then −1, then −3. (+5/+3) lies 1.57 eV above the valence-band top and 4.43 eV below the conduction-band bottom. It takes more than one electron at once (negative U), and there the charge +4 lies 0.40 eV higher. (+3/+2) lies 3.01 eV above the valence-band top and 2.99 eV below the conduction-band bottom. (+2/+1) lies 3.31 eV above the valence-band top and 2.69 eV below the conduction-band bottom. (+1/0) lies 3.69 eV above the valence-band top and 2.31 eV below the conduction-band bottom. (0/−1) lies 3.83 eV above the valence-band top and 2.17 eV below the conduction-band bottom. (−1/−3) lies 4.64 eV above the valence-band top and 1.36 eV below the conduction-band bottom. It takes more than one electron at once (negative U), and there the charge −2 lies 0.27 eV higher.", "At a charge of +3, it has 5 O at 1.91 to 2.28 Å. At a charge of +2, with one unpaired electron and 75% of the atoms' spin on one As and two O, it has 3 O at 1.81 to 1.98 Å, and one As atom has moved 0.7 Å away from it. At a charge of +1, it has 4 O at 1.95 to 2.31 Å and 1 As at 2.31 Å. At a charge of +5, it has 6 O at 1.81 to 1.87 Å. At a charge of 0, with one unpaired electron and 49% of the atoms' spin on one As, it has 1 O at 1.77 Å, and one O atom has moved 0.8 Å away from it.", "Formation energy, not settled: 5.61 eV with the Fermi level in mid-gap (−6.53 eV at the valence-band top and 1.72 eV at the conduction-band bottom), under the conditions of growth that favour the defect most, with a chemical potential, counted from the element at 0 K, of −0.14 eV for As, in equilibrium with solid Sc₃As₅O₁₂ (structure by analogy). Under the conditions that favour it least, it costs 2.29 eV more. Where the energy is below zero, the defect would form until it had moved the Fermi level.", "At a charge of +2 the defect can capture a hole from the valence-band top, which frees 3.01 eV. Its luminescence isn't settled, since its levels aren't, so these numbers are only for information. The atoms then move, by 5.4 amu^½ Å in mass-weighted distance, and give 1.67 eV to phonons, so the emission peaks at 1.34 eV. Of that relaxation, 0.23 eV is the correction for the cell's size, mostly for the ions' polarisation beyond it. The motion and its forces are only those within the cell. By the forces that set off that motion, the phonons' mean energy is 48 meV, and so the Huang–Rhys factor is 35. That makes the band 0.67 eV wide at half its height in the cold, and 0.78 eV at 300 K. The two states' parabolas cross 0.27 eV up, which is the classical barrier to capture without light. Any error in HSE06's gap passes into these energies.", "At a charge of +5 at least one starting structure didn't settle, or rearranged the whole cell, and is left out. At a charge of +5 the correction for the cell's size is 5.1 eV. It takes the charge as a point, and hasn't been tested here at so high a charge, so what rests on that state is less sure than usual.", "These further numbers aren't settled. Another state at a charge of +5 isn't counted, since the whole cell rearranged. If it is counted, then by r²SCAN's own states, at +5, +4, +3, +2, +1, 0, −1, −2 and −3, (+5/+3) lies 1.70 eV above the valence-band top."]}, "run_times": {"this_property": ["Our DFT code, r²SCAN single point (12 atoms, 4×4×4 k-mesh): 9 s on 4 vCPUs (Intel Xeon Platinum 8488C).", "Our DFT code, HSE06 single point with band energies (12 atoms, 32 k-points, bands at 1 k-point): 15 s on 16 vCPUs (AMD EPYC).", "Our DFT code, r²SCAN single point with band energies (12 atoms, 5×5×5 k-mesh, bands at 4 k-points): 7 s on 4 vCPUs (AMD EPYC).", "Our DFT code, r²SCAN DFPT Γ-point phonons, permittivity and Born charges with their ground state (12 atoms, 4×4×4 k-mesh, further k-points of its own for the field's response): 42 s on 4 vCPUs (Intel Xeon 6975P-C).", "pydefect, finite-size charge corrections, 39 runs: 2 to 4 s each on 4 vCPUs, summing to 87 s.", "Its runs, timed or not, include those on the perfect crystal, and any on an element, but not those behind its hull of competing phases."]}}